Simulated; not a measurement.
{"formula": "MgV4O10", "space_group": "P-1", "property": "magnetic ordering temperature, exchange couplings and magnons", "method": {"name": "r²SCAN+U (U = 1 eV on V) fit to collinear orders' energies, with a classical Monte Carlo", "program": "The DFT code and UppASD 6.0.2", "known_error": "On oxides and fluorides with a U it was mostly too low, and came within a quarter of the measured ordering temperature for 7 of 9 in our first test but only 1 of 11 in a second, where it gave 0.1 to 2 times the measured one, and it was far too high for a ferromagnetic iodide."}, "notes": ["The couplings are from the energies of collinear orders, with the relaxed crystal held. 23 runs were made, in cells of up to 30 atoms. The k-meshes have 24 to 48 points.", "The magnons are from linear spin-wave theory without anisotropy.", "The Curie–Weiss temperature is much rougher than an ordering temperature, and can have the wrong sign where couplings compete.", "A coupling's neighbours are the number of such pairs that an atom of its first site has, on average.", "With the same couplings, quantum spins S would have mean-field and Curie–Weiss temperatures (S + 1)/S times as large as these classical ones.", "With a U the couplings and magnons may still be too strong. Classical spins order too low, which can hide that in the temperature.", "An element's sites are numbered as they come in the structure.", "The remaining notes are on the crystal's structure and ground state.", "r²SCAN+U can choose the wrong magnetic order, or give one to a crystal that really has none.", "A U can give moments to a compound with one d electron that really has none, as it does the metal SrVO₃, and VO₂, whose ions really pair."], "caution": "The crystal's structure or ground state is in some doubt; see the notes after the results.", "structure": {"cell": {"a": 5.635, "b": 5.803, "c": 6.577, "alpha": 91.97, "beta": 103.93, "gamma": 103.05}, "sites": [["Mg", "1a", 0, 0, 0], ["V", "2i", 0.1628, 0.5525, 0.2785], ["V", "2i", 0.3941, 0.658, 0.8359], ["O", "2i", 0.0067, 0.251, 0.7813], ["O", "2i", 0.0582, 0.7199, 0.8083], ["O", "2i", 0.295, 0.574, 0.5392], ["O", "2i", 0.3834, 0.1031, 0.1328], ["O", "2i", 0.3946, 0.5749, 0.1287]], "relaxed_in": "r²SCAN+U (U = 1 eV on V)", "starting_structure": "a calculated one from the Materials Project"}, "values": {"neel_temperature_K": 11, "mean_field_temperature_K": 18, "curie_weiss_temperature_K": 7.0, "model_keeps_the_order": true, "magnon_bandwidth_meV": 14, "fastest_magnon_speed_km_per_s": 2.8, "slowest_magnon_speed_km_per_s": 1.3, "mean_spins_with_what_they_induce_μB": {"V2": 1.0}, "chief_couplings": [{"pair": "V2–V2", "distance_Å": 3.08, "neighbours": 1, "spins": "parallel", "J_meV": 1.83}, {"pair": "V2–V2", "distance_Å": 4.23, "neighbours": 1, "spins": "parallel", "J_meV": 0.54}, {"pair": "V2–V2", "distance_Å": 5.22, "neighbours": 1, "spins": "parallel", "J_meV": 0.37}, {"pair": "V2–V2", "distance_Å": 5.38, "neighbours": 1, "spins": "opposed", "J_meV": -1.32}, {"pair": "V2–V2", "distance_Å": 5.38, "neighbours": 1, "spins": "opposed", "J_meV": -0.09}, {"pair": "V2–V2", "distance_Å": 5.64, "neighbours": 2, "spins": "opposed", "J_meV": 0.01}, {"pair": "V2–V2", "distance_Å": 5.8, "neighbours": 2, "spins": "parallel", "J_meV": 0.02}, {"pair": "V2–V2", "distance_Å": 6.58, "neighbours": 2, "spins": "parallel", "J_meV": 0.21}]}, "ground_state": {"method": "r²SCAN+U", "program": "dft", "energy_above_hull_meV_per_atom": 30, "magnetic_order": "antiferromagnetic"}, "notes_on_the_results": {"notes": ["They are fitted to E = −Σ J e·e over pairs of unit vectors, so a positive J favours parallel spins. There are 12 couplings, out to 7.4 Å, which take in those of longer bonds. Of the couplings, 4 are too small to tell from none, and taken as none. The fit has no separate term for 2 bonds within that reach, the shortest at 7.22 Å, so their couplings are either missing or taken in by others. The fit misses the energies by 0.01 meV per spin, where those energies span 4.2 meV per spin.", "All of one atom's couplings add up to: V2 +4.58 meV. In such a sum each counts as positive where it favours this order. In the model, parallel spins lie 1.4 meV per spin above this order, with the structure held.", "In the model this order is stable against every small turn, so no spiral, canting or other order lies lower.", "The remaining notes are on the crystal's structure and ground state.", "The crystal's relaxation moved far from the starting structure.", "The crystal's relaxation began in space group P1 with 15 atoms in the primitive cell, and ended within 0.03 Å of the higher symmetry of space group P-1.", "Another structure of this formula, one from the Materials Project in space group P-1 too but with its atoms arranged differently, lies 10 meV per atom below the crystal."]}, "run_times": {"this_property": ["r²SCAN+U single point, 21 runs (30 atoms, spin-polarised): from 12 s to 19 s (both of those: 24 k-points) on 16 vCPUs (AMD EPYC), summing to 5.5 min.", "r²SCAN+U single point, 2 runs (15 atoms, 48 k-points, spin-polarised): 16 to 28 s each on 4 vCPUs (AMD EPYC).", "UppASD, classical Heisenberg Monte Carlo temperature scan with the model's ground state and spin waves (4 spins and 22 couplings per cell, supercells of some thousands of spins): 19 s on 16 vCPUs (AMD EPYC).", "Together these used 96 vCPU-minutes."]}}